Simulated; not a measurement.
{"formula": "Sm", "space_group": "R-3m", "property": "sound speeds, the Debye temperature, and rough estimates of the thermal conductivity", "method": {"name": "Christoffel's equation for sound, starting from the crystal as relaxed in revPBE+D3", "program": "dft", "run_in": "revPBE+D3", "by_quantity": ["Debye temperature, longitudinal speed of sound, transverse speed of sound: revPBE+D3, from the elastic constants"], "in_general": "The elastic constants, from strained cells in the ground state's own method, give the speeds and the Debye temperature. Cahill's model gives the conductivity of a glass, and Slack's formula a rough one for the crystal, with no scattering calculated and the anharmonicity guessed from Poisson's ratio. In our test on 51 measured crystals, with r²SCAN's elastic constants, Slack's was typically off by a factor of 2.6, either way. The ground state's own program gives the stresses. Our own scripts fit the elastic constants to them, and apply the published formulas.", "caveats": ["Our PAW files hold the 4f electrons of Sm in the core, as those of a trivalent ion, so its 4f moments and levels are left out unless a method treats that shell by name."]}, "values": {"longitudinal_sound_speed_of_a_polycrystal_in_km/s": 3.03, "shear_sound_speed_of_a_polycrystal_in_km/s": 1.79, "Debye_mean_of_the_sound_speeds_in_km/s": 1.97, "highest_sound_speed_in_any_direction_in_km/s": 3.24, "lowest_sound_speed_in_any_direction_in_km/s": 1.59, "acoustic_impedance_of_a_polycrystal_in_MRayl": 23.6, "Debye_temperature_from_the_elastic_constants_in_K": 185, "least_lattice_thermal_conductivity_at_300_K_by_Cahill's_model_in_W/(m_K)": 0.36, "lattice_thermal_conductivity_at_300_K_by_Slack's_formula_in_W/(m_K)": null}, "structure": {"cell": {"a": 3.589, "c": 25.857}, "sites": [["Sm", "3a", 0, 0, 0], ["Sm", "6c", 0, 0, 0.2225]], "relaxed_in": "revPBE+D3", "starting_structure": "a measured one from the Crystallography Open Database"}, "notes_on_the_results": {"notes": ["Sound, from the elastic constants by the DFT code's revPBE+D3: in a polycrystal 3.03 km/s lengthwise and 1.79 in shear, from a bulk modulus of 38.2 GPa, a shear modulus of 24.9 GPa and a density of 7.79 g/cm³. Its acoustic impedance is 23.6 MRayl.", "The three waves' speeds in km/s are 3.08, 1.89 and 1.59 along a; 3.24, 1.67 and 1.67 along c. Over all directions they range from 1.59 to 3.24.", "Debye temperature: 185 K, from a mean speed of 1.97 km/s, which is over the single crystal's directions and weights the slowest waves most.", "Cahill's model gives 0.36 W/(m K) at 300 K for the conductivity that its lattice would have as a glass, which is roughly the least that it could have.", "In revPBE+D3 it is a metal, whose electrons carry and scatter heat, so Slack's estimate is left out."]}, "run_times": {"this_calculation": ["revPBE+D3 relaxation in a fixed cell for the elastic constants, 4 runs (3 atoms, 21×21×21 k-mesh): from 23 s (3 steps) to 92 s (4 steps) on 16 vCPUs, summing to 3.1 min."]}}